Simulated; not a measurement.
{"formula": "Na3MgHP2O8", "space_group": "P-1", "property": "phonon spectrum", "method": {"name": "harmonic phonons by finite displacements in r²SCAN", "program": "Our DFT code for the forces and phonopy 4.13 for the interpolation, with our own scripts for the force constants and sums", "known_error": "In our tests of r²SCAN, 11 of 136 crystals with a measured structure had an imaginary mode, and in 7 crystals whose lowest mode was at 20i to 73i cm⁻¹, VASP's lay within 9 cm⁻¹ of it."}, "notes": ["The force constants are from frozen waves at 8 distinct wavevectors, on a superlattice that is at least 10 Å across.", "The LO–TO splitting is from Born charges and ε∞ found by perturbation theory in our DFT code with r²SCAN.", "The optical frequencies at Γ are without the shift of the longitudinal modes.", "The zone's boundary is listed only where a wave doubles the cell.", "The dispersion's lines are in the reciprocal axes of the conventional cell, and run from Γ up to the wave that doubles the primitive cell. A point with * is interpolated, which is least sure for the lowest branches, and can make a real mode imaginary. At ζ = 0 the longitudinal modes have their shift for that direction.", "A negative frequency is an imaginary one.", "Wavevectors q are in the reciprocal axes of the conventional cell.", "The remaining notes are on the crystal's structure and ground state.", "The gap in r²SCAN is typically 20 to 30% too narrow, by our tests."], "caution": "Some of these results are doubtful; see the notes after them.", "values": {"has_imaginary_modes": true, "most_imaginary_frequency_cm-1": -475, "most_imaginary_at": "Γ", "highest_frequency_cm-1": 1573, "optical_frequencies_at_gamma_cm-1": [-475, 89, 97, 117, 130, 138, 141, 154, 155, 168, 188, 201, 209, 212, 223, 249, 278, 280, 286, 330, 343, 388, 411, 427, 431, 500, 547, 570, 576, 593, 635, 691, 942, 964, 1038, 1053, 1062, 1099, 1106, 1152, 1226, 1567], "highest_longitudinal_frequency_at_gamma_cm-1": 1573, "frequencies_at_zone_boundary_cm-1": {"q = (1/2, 1/2, 1/2)": [-430, 78, 106, 114, 116, 121, 122, 156, 160, 166, 177, 179, 189, 196, 201, 217, 233, 233, 238, 265, 273, 287, 309, 340, 369, 418, 430, 474, 481, 552, 576, 582, 590, 640, 691, 945, 962, 1045, 1060, 1064, 1128, 1161, 1170, 1230, 1567], "q = (1/2, 1/2, 0)": [-404, 91, 95, 102, 104, 120, 121, 144, 155, 156, 173, 176, 189, 195, 196, 207, 212, 238, 245, 277, 291, 295, 318, 353, 378, 396, 421, 449, 498, 537, 568, 584, 602, 632, 692, 939, 965, 1047, 1049, 1074, 1129, 1160, 1172, 1236, 1567], "q = (0, 1/2, 1/2)": [-351, 95, 119, 121, 129, 136, 139, 158, 159, 175, 179, 191, 194, 205, 208, 222, 227, 233, 242, 247, 270, 292, 334, 372, 375, 418, 423, 487, 488, 556, 563, 581, 594, 640, 674, 943, 961, 1024, 1076, 1088, 1101, 1164, 1216, 1245, 1569], "q = (1/2, 0, 1/2)": [-340, 91, 96, 105, 120, 137, 145, 149, 162, 184, 185, 195, 200, 207, 209, 222, 223, 226, 247, 258, 277, 304, 304, 357, 387, 406, 423, 450, 498, 549, 572, 577, 593, 676, 680, 939, 965, 1031, 1060, 1099, 1112, 1153, 1225, 1259, 1572], "q = (0, 1/2, 0)": [-336, 90, 97, 105, 118, 125, 140, 156, 157, 175, 175, 186, 198, 204, 209, 223, 231, 231, 244, 271, 278, 291, 303, 359, 386, 417, 420, 433, 507, 552, 574, 578, 598, 638, 682, 938, 963, 1028, 1074, 1088, 1108, 1155, 1216, 1263, 1569], "q = (1/2, 0, 0)": [-275, 61, 92, 92, 104, 119, 131, 143, 152, 166, 175, 182, 193, 203, 205, 211, 228, 235, 256, 285, 285, 300, 334, 378, 410, 412, 418, 466, 502, 561, 573, 577, 586, 677, 697, 941, 960, 1026, 1075, 1078, 1103, 1179, 1224, 1270, 1569], "q = (0, 0, 1/2)": [-209, 71, 73, 90, 104, 105, 125, 136, 145, 151, 155, 168, 176, 184, 205, 217, 218, 219, 235, 249, 282, 338, 361, 399, 420, 421, 436, 485, 487, 552, 573, 581, 606, 681, 692, 948, 963, 1039, 1046, 1065, 1092, 1129, 1159, 1227, 1572]}, "dispersion_cm-1": {"(ζ, 0, 0)": {"ζ = 0": [-192, 0, 0, 0, 89, 117, 127, 130, 138, 143, 154, 168, 171, 188, 201, 212, 223, 244, 249, 278, 280, 330, 343, 348, 411, 427, 431, 495, 500, 561, 570, 576, 593, 691, 735, 945, 964, 1038, 1053, 1083, 1106, 1130, 1226, 1277, 1567], "ζ = 1/4*": [-230, 64, 66, 88, 106, 118, 121, 134, 141, 158, 166, 173, 189, 196, 202, 210, 220, 233, 245, 275, 286, 308, 338, 370, 411, 423, 424, 478, 505, 562, 571, 578, 588, 681, 712, 944, 960, 1031, 1069, 1081, 1097, 1160, 1225, 1276, 1568], "ζ = 1/2": [-275, 61, 92, 92, 104, 119, 131, 143, 152, 166, 175, 182, 193, 203, 205, 211, 228, 235, 256, 285, 285, 300, 334, 378, 410, 412, 418, 466, 502, 561, 573, 577, 586, 677, 697, 941, 960, 1026, 1075, 1078, 1103, 1179, 1224, 1270, 1569]}, "(0, ζ, 0)": {"ζ = 0": [-368, 0, 0, 0, 89, 117, 118, 130, 138, 144, 154, 168, 180, 188, 204, 212, 213, 225, 249, 278, 280, 314, 343, 383, 398, 421, 427, 431, 500, 551, 570, 581, 593, 664, 691, 943, 964, 1038, 1053, 1093, 1106, 1128, 1207, 1255, 1568], "ζ = 1/4*": [-354, 56, 68, 105, 111, 124, 128, 137, 146, 155, 174, 181, 189, 199, 200, 202, 216, 224, 244, 279, 284, 299, 341, 366, 390, 422, 422, 429, 503, 552, 571, 582, 595, 649, 687, 940, 964, 1034, 1067, 1086, 1105, 1145, 1211, 1258, 1568], "ζ = 1/2": [-336, 90, 97, 105, 118, 125, 140, 156, 157, 175, 175, 186, 198, 204, 209, 223, 231, 231, 244, 271, 278, 291, 303, 359, 386, 417, 420, 433, 507, 552, 574, 578, 598, 638, 682, 938, 963, 1028, 1074, 1088, 1108, 1155, 1216, 1263, 1569]}, "(0, 0, ζ)": {"ζ = 0": [-183, 0, 0, 0, 89, 97, 117, 133, 138, 142, 154, 157, 168, 189, 203, 212, 214, 249, 261, 280, 286, 329, 343, 387, 411, 424, 431, 500, 507, 548, 570, 593, 599, 676, 691, 945, 964, 1038, 1053, 1062, 1106, 1113, 1162, 1227, 1573], "ζ = 1/4*": [-197, 43, 49, 83, 89, 100, 122, 136, 143, 149, 151, 161, 174, 179, 205, 209, 215, 231, 256, 266, 284, 334, 353, 393, 414, 421, 434, 493, 498, 551, 571, 586, 604, 679, 691, 946, 964, 1038, 1050, 1064, 1097, 1123, 1161, 1227, 1572], "ζ = 1/2": [-209, 71, 73, 90, 104, 105, 125, 136, 145, 151, 155, 168, 176, 184, 205, 217, 218, 219, 235, 249, 282, 338, 361, 399, 420, 421, 436, 485, 487, 552, 573, 581, 606, 681, 692, 948, 963, 1039, 1046, 1065, 1092, 1129, 1159, 1227, 1572]}}, "density_of_states": {"bin_width_cm-1": 100, "percent_of_modes": [4, 25, 16, 7, 9, 9, 4, 0, 0, 4, 7, 5, 4, 0, 0, 2], "percent_imaginary": 2.2}, "mean_frequency_cm-1": null, "zero_point_energy_meV_per_atom": null, "vibrational_entropy_J_per_K_mol_atoms": null, "isochoric_heat_capacity_J_per_K_mol_atoms": null}, "structure": {"cell": {"a": 5.148, "b": 5.196, "c": 6.806, "alpha": 90.42, "beta": 91.74, "gamma": 117.17}, "sites": [["Na", "1a", 0, 0, 0], ["Na", "2i", 0.3375, 0.7029, 0.713], ["Mg", "1b", 0, 0, 0.5], ["H", "1c", 0, 0.5, 0], ["P", "2i", 0.3384, 0.6451, 0.2568], ["O", "2i", 0.2114, 0.3177, 0.2887], ["O", "2i", 0.2146, 0.783, 0.4006], ["O", "2i", 0.2414, 0.6863, 0.0428], ["O", "2i", 0.3269, 0.2078, 0.7275]], "relaxed_in": "r²SCAN", "starting_structure": "a measured one from the Crystallography Open Database"}, "ground_state": {"method": "r²SCAN", "program": "our DFT code", "energy_above_hull_meV_per_atom": 0, "magnetic_order": "none"}, "notes_on_the_results": {"notes": ["There are imaginary modes at 8 of the 8 wavevectors that were calculated. The lowest calculated mode is 475i cm⁻¹ at Γ. It has 58% of its kinetic energy on H, 22% on P and 12% on O. H moves furthest. So the crystal would distort at 0 K, unless zero-point motion prevents it. Heat can make such a structure stable, which harmonic phonons can't show.", "The sums over the modes don't count as values, since they need every mode to be real. With every imaginary mode, which is 2.2% of all, taken as a real one of the same size, the sums over the zone give a mean frequency of 490 cm⁻¹, a zero-point energy of 91.0 meV per atom, and at 298 K an entropy of 17.5 and a heat capacity of 16.6 J/(K·mol of atoms). The lowest gap in the spectrum runs from 607 to 626 cm⁻¹."]}, "run_times": {"this_property": ["Our DFT code, r²SCAN single point, 55 runs (15 atoms, 96 k-points): 13 to 21 s each on 4 vCPUs (AMD EPYC), summing to 16 min.", "Our DFT code, r²SCAN single point, 171 runs (30 atoms, 48 k-points): 8 to 14 s each on 16 vCPUs (AMD EPYC), summing to 31 min.", "Our DFT code, r²SCAN DFPT permittivity and Born charges with their ground state (15 atoms, 75 k-points, further k-points of its own for the field's response): 15 s on 16 vCPUs (AMD EPYC).", "phonopy, phonon spectrum and thermal properties from given force constants (15 atoms): 8 s on 4 vCPUs (AMD EPYC).", "phonopy, phonon density of states from given force constants (15 atoms): 4 s on 4 vCPUs (AMD EPYC).", "phonopy, phonon dispersion from given force constants (15 atoms): 2 s on 4 vCPUs (AMD EPYC).", "Together these used 9.5 vCPU-hours."]}}